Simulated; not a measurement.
{"formula": "LiScSi2O6", "space_group": "C2/c", "property": "large polarons", "method": {"name": "r²SCAN, by Fröhlich's model and Feynman's solution of it, from the band masses, the Born charges and the vibrations at Γ", "program": "dft", "known_error": "In our tests on six simple semiconductors and halides, the electrons' coupling lay within 20% of the value that follows from measurements in five (listed by Devreese, arXiv:cond-mat/0004497) and was half of it in CuCl (whose measured phonon we took from memory), and holes, edges of d or f bands and compounds of Pb, Bi or Po weren't tested."}, "notes": ["Masses are in electron masses, at the polar phonons' energy from each band edge, and α is the Fröhlich coupling. The model leaves out short-range forces, which can trap a carrier whatever its α.", "Here k is in the reciprocal vectors of the cell that is given.", "The remaining notes are on the crystal's structure and ground state.", "The gap in r²SCAN is typically 20 to 30% too narrow, by our tests."], "caution": "Some of these results are doubtful; see the notes after them.", "structure": {"cell": {"a": 9.783, "b": 8.986, "c": 5.359, "beta": 110.36}, "sites": [["Li", "4e", 0, 0.2545, 0.25], ["Sc", "4e", 0, 0.6065, 0.25], ["Si", "8f", 0.2002, 0.0866, 0.7225], ["O", "8f", 0.1212, 0.4159, 0.1583], ["O", "8f", 0.1279, 0.2483, 0.6499], ["O", "8f", 0.1455, 0.0102, 0.948]], "relaxed_in": "r²SCAN", "starting_structure": "a measured one from the Crystallography Open Database"}, "values": {"electron_frohlich_coupling": 6.27, "electron_polaron_binding_meV": null, "electron_polaron_mass_m_e": null, "hole_frohlich_coupling": null, "hole_polaron_binding_meV": null, "hole_polaron_mass_m_e": null, "mean_longitudinal_polar_phonon_meV": 85}, "ground_state": {"method": "r²SCAN", "program": "dft", "energy_above_hull_meV_per_atom": 0, "magnetic_order": "none"}, "notes_on_the_results": {"notes": ["ε∞ is 2.97 and ε₀ is 8.37, and 1/ε∞ − 1/ε₀, as a mean over directions, is 0.217. The longitudinal polar modes that screen most lie between 42 and 142 meV. One mean stands for them only roughly.", "Electrons, at the zone-boundary point k = (0, 0, 0.5): the conductivity mass is 3.5, and α uses ⟨√m⟩² = 4.9, over 2 bands. Summed over the polar modes, α is 6.27, and with a mean phonon of 84 meV the length √(ħ/2mω) is 3.0 Å. The polaron is bound by 597 meV, and its mass is 35. The bands' mixing, which is left out, would make the polaron heavier. By direction and band, the masses run from about 2.0 to 55 or more, so one mass stands for them only roughly. The polaron's binding and mass count as no value, since so strongly coupled a carrier may well trap itself and hop, which a large polaron's model doesn't describe.", "Holes, at the zone-boundary point k = (1, 0, 0): the conductivity mass is 3.3, and α uses ⟨√m⟩² = 4.7. Summed over the polar modes, α is 6.12, and with a mean phonon of 85 meV the length √(ħ/2mω) is 3.1 Å. The polaron is bound by 585 meV, and its mass is 120. With the band's anisotropy, the coupling is taken to add to the polaron's mass as α = 8.16 would in a round band. By direction and band, the masses run from about 2.0 to 23 or more, so one mass stands for them only roughly. The polaron's binding and mass are unsure, since so strongly coupled a carrier may well trap itself and hop, which a large polaron's model doesn't describe. None of these numbers for the holes counts as a value, since in r²SCAN another valley at Γ, or a flat stretch of the band, lies within 0.05 eV of their edge, and the model leaves that out."]}, "run_times": {"this_property": ["r²SCAN DFPT Γ-point phonons, permittivity and Born charges with their ground state (20 atoms, 45 k-points, further k-points of its own for the field's response): 27 s on 16 vCPUs (AMD EPYC).", "r²SCAN single point with band energies, 4 runs (20 atoms, 45 k-points): from 6 s (bands at 39 k-points) to 9 s (bands at 105 k-points) on 16 vCPUs (AMD EPYC), summing to 30 s.", "r²SCAN single point with band energies, 2 runs (20 atoms, 45 k-points): 7 s (bands at 1 k-point) and 9 s (bands at 17 k-points) on 4 vCPUs (AMD EPYC).", "Together these used 16 vCPU-minutes."]}}